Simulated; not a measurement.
{"title": "Cl* + H* → HCl(g), at an adatom and the nearest rest atom (Ge–Cl and Ge–H) on Ge(111)-2×2 with adatoms", "sort": "recombinative desorption", "process": "epitaxy on Ge from the vapour, or its doping, pretreatment or contamination", "equation": "Cl* + H* → HCl(g)", "surface": "Ge(111)-2×2 with adatoms: one adatom over a second-layer atom (the T4 site) and one rest atom in each 2×2 unit, as a model of the clean face's larger reconstruction. It is clean but for the reacting site. The site is an adatom and the nearest rest atom (Ge and Ge), of which the first bears Cl and the second H. In the equation, * marks a group on the surface.", "series": [{"series": "recombinative desorption, as the crystal changes (reaction: Cl* + H* → HCl(g); face: (111)-2×2 with adatoms; cover of the other sites: none; site: an adatom and the nearest rest atom)", "what_changes": "the crystal", "here": "Ge, at an adatom and the nearest rest atom (Ge–Cl and Ge–H)"}, {"series": "recombinative desorption, as the face changes (reaction: Cl* + H* → HCl(g); crystal: Ge; cover of the other sites: none)", "what_changes": "the face", "here": "(111)-2×2 with adatoms, at an adatom and the nearest rest atom (Ge–Cl and Ge–H)"}, {"series": "recombinative desorption, as the reaction changes (crystal: Ge; face: (111)-2×2 with adatoms; cover of the other sites: none; site: an adatom and the nearest rest atom)", "what_changes": "the reaction", "here": "Cl* + H* → HCl(g), at an adatom and the nearest rest atom (Ge–Cl and Ge–H)"}, {"series": "recombinative desorption, as the site's atoms change (reaction: Cl* + H* → HCl(g); crystal: Ge; face: (111)-2×2 with adatoms; cover of the other sites: none; site: an adatom and the nearest rest atom)", "what_changes": "the site's atoms", "here": "at an adatom and the nearest rest atom (Ge–Cl and Ge–H)"}], "method": {"slab": "The slab has 8 atomic layers, and was built at the bulk's r²SCAN+rVV10 lattice constants. Its lowest two layers are held, as is the underside's ending of H. The top's reconstruction and cover were chosen, and weren't tested against others. For this record DFT relaxed all but the 36 held atoms of the slab's 113 (Ge₉₉H₁₃Cl), in a periodic cell of 13.86 by 13.86 Å at 60° (1.66 nm²) that is 27.5 Å high.", "dft": "Plane-wave PAW DFT in our DFT code, with a cutoff of 510 eV (around which the plane waves fade out), a 2×2 mesh of k-points shifted from Γ by 0.5 and 0.5 of a step, Gaussian smearing of 0.02 eV and a dipole correction. Each gas is one molecule in a box, at the same cutoff. Structures were converged on r²SCAN+rVV10's own forces, to 0.03 eV/Å unless a doubt says otherwise, by our optimiser, in which a learned potential only chooses the next point. Each energy is then a single point with a search for lower electronic states, magnetic ones included. The values in HSE06-D3(BJ), rev-vdW-DF2 and RPBE are such single points on r²SCAN+rVV10's structures, and not those methods' own minima or saddles. RPBE has no dispersion term, so can put a state that dispersion binds, as it does a large adsorbed molecule, far too high.", "search": "Paths were searched with the potential PET-MAD (PET-MAD-S 1.6, learned from r²SCAN without spin), with D3(BJ) added. From 2 choices of reacting atoms it relaxed 95 poses with the bonds half made, tried to climb from 2 of them to saddles, and drove the bonds from 10 other starts, and found 12 paths, repeats included. One of the lowest paths was then tried in DFT. Each saddle has a negative curvature in DFT, and was followed down on both sides. A lower path, or another reaction altogether, may exist.", "zero_point_terms": "They are harmonic, from the vibrations of 11 atoms at and around the reacting bonds, with all the others held. Each is for r²SCAN+rVV10's own states, and needn't suit a method whose value is between others."}, "known_errors": ["This sort of step missed our check against measurements. Against 6 measured barriers to the desorption of H₂ from Si, Ge and diamond, and of HCl and HBr from Ge, with zero-point terms added and the lowest of our mechanisms for each, r²SCAN+rVV10 was off by 0.33 eV on average (15% of their mean size), and too high in 4. On the same structures the error was 0.34 eV (15%) in HSE06-D3(BJ), 0.43 eV (19%) in rev-vdW-DF2, 0.49 eV (21%) in RPBE. Of 8 differences over 0.3 eV between those cases, r²SCAN+rVV10 had the right sign in 8, and was off by 0.63 eV (39%) on average. Most of the references rest on desorption peaks with an assumed prefactor, and are uncertain by about 15%. The largest misses, on diamond, are each for one mechanism. ", "In 94 random steps of this kind, a second search with two to four times the tries found a path more than 0.1 eV lower, or one with no barrier, in 6, where barriers averaged 1.0 eV. Six slower ones hadn't ended, and neither search can find a mechanism that wasn't among its routes.", "On our structures, mostly of non-metals, VASP's single points repeated 133 of r²SCAN+rVV10's barriers to 0.008 eV on average (1% of their mean size), and 159 reaction energies to 0.012 eV (1%). A finer k-mesh moved such values by under 0.01 eV on average (under 1%), and by 0.17 eV at most.", "Energies are electronic ones, extrapolated to no smearing, with no zero-point, thermal or entropy terms and no spin–orbit coupling. They hold for this slab and coverage, and the slab's size wasn't varied for this case."], "reacting_bonds": {"site_and_mechanism": "the two groups join and leave", "bonds_to_form": ["Cl113–H112"], "bonds_to_break": ["Ge3–H112"], "bonds_free_to_break_or_stay": ["Ge110–Cl113"]}, "outcome": "One saddle was found on the path. The path's largest rise is from the surface before the step to the products apart.", "values": [{"quantity": "barrier", "definition": "The energy of the saddle less that of the surface before the step.", "eV": {"r²SCAN+rVV10": 1.27, "HSE06-D3(BJ)": 1.37, "rev-vdW-DF2": 1.01, "RPBE": 1.17}, "agreement": "The slab's 3 methods with dispersion span 0.36 eV, or 28% of r²SCAN+rVV10's value.", "zero_point_term_to_add_eV": {"r²SCAN+rVV10": -0.11}}, {"quantity": "reverse barrier", "definition": "The energy of the saddle less that of the path's end.", "eV": {"r²SCAN+rVV10": 0.11, "HSE06-D3(BJ)": 0.22, "rev-vdW-DF2": 0.14, "RPBE": 0.24}, "agreement": "The slab's 3 methods with dispersion span 0.11 eV, or 100% of r²SCAN+rVV10's value.", "zero_point_term_to_add_eV": {"r²SCAN+rVV10": -0.07}}, {"quantity": "largest rise", "definition": "Each method's own largest rise from one state to a later one, between the reactants and the products, among the states that it calculated. In r²SCAN+rVV10 it's from the surface before the step to the products apart.", "eV": {"r²SCAN+rVV10": 1.46, "HSE06-D3(BJ)": 1.5, "rev-vdW-DF2": 1.14, "RPBE": 1.17}, "agreement": "The slab's 3 methods with dispersion span 0.36 eV, or 25% of r²SCAN+rVV10's value.", "zero_point_term_to_add_eV": {"r²SCAN+rVV10": -0.06}}, {"quantity": "reaction energy", "definition": "The energy of the products apart less that of the surface before the step. It's negative where the step releases energy. The surface after is the lowest of 2 relaxed forms.", "eV": {"r²SCAN+rVV10": 1.46, "HSE06-D3(BJ)": 1.5, "rev-vdW-DF2": 1.14, "RPBE": 0.98}, "agreement": "The slab's 3 methods with dispersion agree on the sign, and span 0.36 eV, or 25% of r²SCAN+rVV10's value. RPBE, without dispersion, has the same sign as r²SCAN+rVV10.", "zero_point_term_to_add_eV": {"r²SCAN+rVV10": -0.06}}, {"quantity": "reaction energy before anything leaves", "definition": "The energy of the path's end less that of the surface before the step.", "eV": {"r²SCAN+rVV10": 1.16, "HSE06-D3(BJ)": 1.15, "rev-vdW-DF2": 0.88, "RPBE": 0.94}, "agreement": "The slab's 3 methods with dispersion agree on the sign, and span 0.28 eV, or 24% of r²SCAN+rVV10's value. RPBE, without dispersion, has the same sign as r²SCAN+rVV10.", "zero_point_term_to_add_eV": {"r²SCAN+rVV10": -0.04}}, {"quantity": "desorption energy of what leaves", "definition": "The energy of the products apart less that of the path's end. It includes the surface's relaxation afterwards, and no barrier to it was searched for.", "eV": {"r²SCAN+rVV10": 0.3, "HSE06-D3(BJ)": 0.35, "rev-vdW-DF2": 0.26, "RPBE": 0.04}, "agreement": "The slab's 3 methods with dispersion agree on the sign, and span 0.09 eV, or 30% of r²SCAN+rVV10's value. RPBE, without dispersion, has the same sign as r²SCAN+rVV10.", "zero_point_term_to_add_eV": {"r²SCAN+rVV10": -0.02}}], "rate_constants": {"about": "log₁₀ of rates in s⁻¹ over one saddle at one site, by harmonic transition-state theory. Each takes its method's energies, and r²SCAN+rVV10's quantum vibrations of the atoms that the zero-point terms cover, with those under 50 cm⁻¹ raised to that. The spread is that of the methods with dispersion. It isn't the whole error, since tunnelling, other paths, anharmonic motion and the other atoms' entropy are left out. None is given where a barrier is too low for the theory, or from a molecule that the method binds by under 3kT. They haven't been checked against measurements, and aren't rates of growth or etching.", "tables": [{"of": "From the surface before the step over the saddle. The products lie above this saddle, so the whole step can be far slower.", "rates": [{"celsius": 300, "log10_per_second": {"r²SCAN+rVV10": 2.8, "HSE06-D3(BJ)": 1.9, "rev-vdW-DF2": 5.0, "RPBE": 3.6}, "spread_in_decades": 3.1}, {"celsius": 400, "log10_per_second": {"r²SCAN+rVV10": 4.3, "HSE06-D3(BJ)": 3.6, "rev-vdW-DF2": 6.3, "RPBE": 5.1}, "spread_in_decades": 2.7}, {"celsius": 500, "log10_per_second": {"r²SCAN+rVV10": 5.5, "HSE06-D3(BJ)": 4.9, "rev-vdW-DF2": 7.2, "RPBE": 6.2}, "spread_in_decades": 2.3}]}, {"of": "Backwards from the path's end over the saddle. The molecule can desorb instead, so this doesn't rank gases by how readily they react.", "rates": [{"celsius": 300, "log10_per_second": {"r²SCAN+rVV10": 11.5, "HSE06-D3(BJ)": 10.6, "rev-vdW-DF2": 11.3, "RPBE": null}, "spread_in_decades": 0.9}, {"celsius": 400, "log10_per_second": {"r²SCAN+rVV10": 11.6, "HSE06-D3(BJ)": 10.8, "rev-vdW-DF2": 11.4, "RPBE": null}, "spread_in_decades": 0.8}, {"celsius": 500, "log10_per_second": {"r²SCAN+rVV10": 11.6, "HSE06-D3(BJ)": 10.9, "rev-vdW-DF2": 11.5, "RPBE": null}, "spread_in_decades": 0.7}]}]}, "states": {"about": "All of these are r²SCAN+rVV10's, unless a key names another method. An atom's number is its place in the cell, and a bonded neighbour is any atom within about 1.3 times the sum of the covalent radii, which at a saddle can be a mere contact. Energies count from the surface before the step, with any arriving gas far away. An imaginary wavenumber is from DFT's curvature along a direction that the optimiser's model gave, so its size is a lower limit. Stiff vibrations are the harmonic ones above 1300 cm⁻¹, of the atoms around the reacting bonds alone. Bader's charges are left out where their basins were doubtful, and on a slab with covalent bonds between like atoms, where their signs can mislead. Löwdin's are on another scale, and are too positive by the electrons that their orbitals miss, as their mean shows. A slab's gap and edges are those of the whole thin slab at its k-points, surface states and underside included, so they aren't the material's own. Those points omit Γ, so they can overstate even the slab's gap, and serve only to compare states. Where a molecule has no bound empty level, its LUMO is a state of its box. The dipole is the whole cell's, and is positive where its positive end is on top.", "in_order": [{"state": "the surface before the step", "is": "a minimum", "energy_eV": 0.0, "lengths_Å": {"Cl113–H112": 5.09, "Ge3–H112": 1.54, "Ge110–Cl113": 2.19}, "stiff_vibrations_per_cm": [2054], "bonded_neighbours_Å": {"Ge3": "H112 1.54, Ge15 2.43, Ge14 2.43, Ge17 2.43", "Ge110": "Cl113 2.19, Ge2 2.62, Ge6 2.62, Ge4 2.62, Ge16 2.85", "H112": "Ge3 1.54", "Cl113": "Ge110 2.19"}, "loewdin_charges_e": {"Ge3": 0.1, "Ge110": 0.32, "H112": -0.01, "Cl113": -0.25, "mean of all atoms": 0.03}, "gap_eV": {"r²SCAN+rVV10": 0.54, "HSE06-D3(BJ)": 0.81}, "band_edges_from_the_vacuum_eV": {"r²SCAN+rVV10": {"highest_filled": -5.13, "lowest_empty": -4.59}, "HSE06-D3(BJ)": {"highest_filled": -5.23, "lowest_empty": -4.43}}, "dipole_e_Å": -0.53}, {"state": "the path's start", "is": "a minimum", "energy_eV": 0.0, "lengths_Å": {"Cl113–H112": 5.07, "Ge3–H112": 1.54, "Ge110–Cl113": 2.2}}, {"state": "the saddle", "is": "a saddle", "energy_eV": 1.27, "lengths_Å": {"Cl113–H112": 1.56, "Ge3–H112": 1.82, "Ge110–Cl113": 2.85}, "angles_deg": {"Ge3–H112–Cl113": 161, "Ge110–Cl113–H112": 103}, "imaginary_wavenumber_per_cm": 341, "bonded_neighbours_Å": {"Ge3": "H112 1.82, Ge14 2.45, Ge17 2.45, Ge15 2.45", "Ge110": "Ge2 2.59, Ge6 2.59, Ge16 2.69, Ge4 2.82", "H112": "Cl113 1.56, Ge3 1.82", "Cl113": "H112 1.56"}, "loewdin_charges_e": {"Ge3": -0.05, "Ge110": 0.21, "H112": 0.13, "Cl113": -0.3, "mean of all atoms": 0.03}, "gap_eV": {"r²SCAN+rVV10": 0.59, "HSE06-D3(BJ)": 0.86}, "dipole_e_Å": -0.57}, {"state": "the path's end", "is": "a minimum", "energy_eV": 1.16, "lengths_Å": {"Cl113–H112": 1.33, "Ge3–H112": 2.26, "Ge110–Cl113": 3.52}, "stiff_vibrations_per_cm": [2189], "bonded_neighbours_Å": {"Ge3": "Ge15 2.46, Ge14 2.47, Ge17 2.47", "Ge110": "Ge16 2.61, Ge2 2.62, Ge6 2.62, Ge4 2.66", "H112": "Cl113 1.33", "Cl113": "H112 1.33"}, "loewdin_charges_e": {"Ge3": -0.12, "Ge110": 0.15, "H112": 0.21, "Cl113": -0.23, "mean of all atoms": 0.03}, "gap_eV": {"r²SCAN+rVV10": 0.6, "HSE06-D3(BJ)": 0.87}, "dipole_e_Å": -0.52}, {"state": "the surface after the step", "is": "a minimum", "bonded_neighbours_Å": {"Ge3": "Ge14 2.48, Ge15 2.48, Ge17 2.48", "Ge110": "Ge16 2.59, Ge2 2.63, Ge4 2.63, Ge6 2.63"}, "loewdin_charges_e": {"Ge3": -0.09, "Ge110": 0.11, "mean of all atoms": 0.03}, "gap_eV": {"r²SCAN+rVV10": 0.6, "HSE06-D3(BJ)": 0.87}, "band_edges_from_the_vacuum_eV": {"r²SCAN+rVV10": {"highest_filled": -4.81, "lowest_empty": -4.21}, "HSE06-D3(BJ)": {"highest_filled": -4.88, "lowest_empty": -4.01}}, "dipole_e_Å": -0.27}, {"state": "the leaving gas", "is": "a molecule of HCl", "lengths_Å": {"Cl113–H112": 1.28}, "stiff_vibrations_per_cm": [2970], "bonded_neighbours_Å": {"H112": "Cl113 1.28", "Cl113": "H112 1.28"}, "loewdin_charges_e": {"H112": 0.28, "Cl113": -0.19, "mean of all atoms": 0.05}, "homo_lumo_gap_eV": {"r²SCAN+rVV10": 7.77, "HSE06-D3(BJ)": 8.29}}]}, "structures": {"about": "Positions in Å of the reacting groups and the atoms that hold them, with the vacuum along +z. The slab is periodic in its plane, so two bonded atoms may be printed a cell apart. The minima and saddles are r²SCAN+rVV10's.", "the path's start": "Ge2 9.37 0.17 18.11; Ge3 5.77 2.00 18.21; Ge4 12.50 2.00 18.10; Ge6 9.37 3.84 18.11; Ge14 6.95 0.01 17.47; Ge15 3.47 2.01 17.45; Ge16 10.39 2.01 16.82; Ge17 6.95 3.99 17.47; Ge110 10.40 2.01 19.67; H112 5.75 2.00 19.75; Cl113 10.35 2.01 21.87", "the saddle": "Ge2 9.29 0.11 18.02; Ge3 5.79 2.00 18.51; Ge4 12.57 2.00 18.12; Ge6 9.28 3.91 18.03; Ge14 6.87 0.09 17.44; Ge15 3.55 2.01 17.51; Ge16 10.43 2.01 16.89; Ge17 6.87 3.92 17.44; Ge110 10.14 2.01 19.56; H112 6.65 2.00 20.11; Cl113 7.79 2.00 21.17", "the path's end": "Ge2 9.29 0.10 18.04; Ge3 5.76 2.00 18.66; Ge4 12.58 2.00 18.04; Ge6 9.28 3.91 18.04; Ge14 6.85 0.13 17.49; Ge15 3.59 2.01 17.50; Ge16 10.38 2.01 16.87; Ge17 6.85 3.88 17.49; Ge110 10.35 2.00 19.48; H112 6.79 2.02 20.67; Cl113 7.63 2.03 21.70"}, "run_times": ["relaxations with the learned potential PET-MAD and D3(BJ) (113 atoms): 52 s on 8 vCPUs (AMD EPYC).", "search for the step's paths with the learned potential PET-MAD and D3(BJ) (113 atoms): 563 s on 16 vCPUs (AMD EPYC).", "r²SCAN+rVV10 relaxation in our DFT code, with the learned potential PET-MAD choosing the steps, 3 runs (111 to 113 atoms): 198 to 363 s each on 16 vCPUs (AMD EPYC 9755, Intel Xeon).", "r²SCAN+rVV10 single point in our DFT code, with a search for lower electronic states, 4 runs (111 to 113 atoms): 383 to 938 s each on 16 vCPUs (AMD EPYC, Intel Xeon).", "r²SCAN+rVV10 search for saddles and their ends in our DFT code, with the learned potential PET-MAD choosing the steps (113 atoms): 4,071 s on 32 vCPUs (Intel Xeon).", "r²SCAN+rVV10 single point in our DFT code, with a search for lower electronic states, 3 runs (113 atoms): 601 to 636 s each on 32 vCPUs (AMD EPYC 9755).", "r²SCAN+rVV10 relaxation of a molecule in our DFT code, with the learned potential PET-MAD choosing the steps (2 atoms): 31 s on 8 vCPUs (Intel Xeon).", "r²SCAN+rVV10 single point of a molecule in our DFT code, with a search for lower electronic states (2 atoms): 36 s on 8 vCPUs (Intel Xeon).", "rev-vdW-DF2 single point of a molecule in our DFT code, with a search for lower electronic states (2 atoms): 20 s on 8 vCPUs (Intel Xeon).", "RPBE single point of a molecule in our DFT code, with a search for lower electronic states (2 atoms): 13 s on 8 vCPUs (Intel Xeon).", "HSE06-D3(BJ) single point of a molecule in our DFT code, with a search for lower electronic states (2 atoms): 23 s on 8 vCPUs (Intel Xeon).", "rev-vdW-DF2 single point in our DFT code, with a search for lower electronic states (113 atoms): 893 s on 16 vCPUs (Intel Xeon).", "RPBE single point in our DFT code, with a search for lower electronic states (113 atoms): 371 s on 16 vCPUs (Intel Xeon).", "HSE06-D3(BJ) single point in our DFT code, with a search for lower electronic states (113 atoms): 877 s on 32 vCPUs (Intel Xeon).", "rev-vdW-DF2 single points on 3 structures in our DFT code, with a search for lower electronic states (113 atoms): 2,227 s on 16 vCPUs (Intel Xeon).", "RPBE single points on 3 structures in our DFT code, with a search for lower electronic states (113 atoms): 2,139 s on 16 vCPUs (Intel Xeon).", "HSE06-D3(BJ) single points on 3 structures in our DFT code, with a search for lower electronic states (113 atoms): 2,760 s on 32 vCPUs (Intel Xeon).", "r²SCAN+rVV10 force constants by finite differences in our DFT code, 4 runs (111 to 113 atoms): 1,879 to 6,320 s each on 16 vCPUs (AMD EPYC, Intel Xeon).", "r²SCAN+rVV10 force constants by finite differences in our DFT code (2 atoms): 47 s on 8 vCPUs (Intel Xeon)."]}